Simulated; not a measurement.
{"material": "TaCr₂ on 4H-SiC(000-1)", "family": "contacts to silicon carbide", "design": {"semiconductor": "4H-SiC", "face": "(000-1)", "contact": "TaCr2"}, "name": "TaCr₂ on 4H-SiC(000-1)", "semiconductor": "4H-SiC", "semiconductor_face": "(000-1)", "contact": "TaCr2", "contact_structure": "relaxed from COD 1527318", "contact_space_group": "P6_3/mmc", "spin": "none, so any magnetic order is left out", "terminating_element": null, "segregated_element": null, "method": "Periodic cells of alternating semiconductor and contact, each with two interfaces and its own orientation of the contact, which takes the strain. The learned potential PET-MAD chose each cell's endings and arrangement. Our DFT code then relaxed all but the semiconductor's middle in r²SCAN (PAW, 480 eV). A barrier joins r²SCAN's Fermi level to the bulk's HSE06 band edges through the electrostatic potential in that middle, with spin–orbit coupling in the valence edge. It is the named face's, and the interface energy is the mean of that face's and the opposite one's. The interface energy is against the bulk semiconductor and the strained contact, whose strain energy is the learned potential's, at the chemical potentials given, which are in the middle of any range that is left free, and against the pure element for any added atoms. That with no reservoir has each cell at the potentials that favour it least, of those that the two crystals allow. A relaxation has settled once its forces are under 0.12 eV/Å and the next step promises under 0.03 eV, or once they are under 0.35 eV/Å and two steps have gained under 0.03 eV.", "check_against_measurements": {"summary": "This method failed its comparison with measurements on such contacts. Against 8 published barriers of cleanly laid or reacted contacts on bare 6H-SiC, it was 0.39 eV off (root mean square), and 0.18 eV too high on average. Seven more, on oxygen-covered 3C-SiC, were 0.71 eV too low. Over all 15, the difference between two contacts was 0.51 eV off, which is worse than the 0.41 eV of predicting none, and had the right sign in only 12 of 23 pairs that differ by 0.2 eV or more. Most compounds, and interface energies, are unchecked. The calculated gaps are 0.11 to 0.14 eV under the measured ones in Hara's thesis (Kyoto University). So these values are this method's, and aren't known to be a real contact's.", "properties": {}}, "notes": ["with one cell, the barrier is that of the arrangement found, and another search could give a different one", "on this polar face the barrier is rough, as the potential's slope in the semiconductor's middle is followed in a straight line to the face", "every interface is clean and at 0 K; the search lets the outer 3 to 4 Å of each crystal mix, which for a reactive metal can take up most or all of the contact, as that may be only 11 Å thick", "the search is short and can miss the lowest arrangement, and the barriers have no image lowering or band bending", "the k-mesh is shifted to leave out the zone's centre, so states at a band's very edge aren't sampled; a negative barrier means that the Fermi level lies in the band, and its size is rough", "VASP supplied the band edges' small steps from the k-mesh to the true extrema, and the spin–orbit shift", "the search could add or remove outer atoms, so the element that meets the contact needn't be the one that usually ends this face"], "electron_barrier_eV": 1.56, "hole_barrier_eV": 1.58, "hse06_band_gap_eV": 3.14, "interface_energy_J_per_m2": 2.05, "interface_energy_with_no_reservoir_J_per_m2": 2.45, "values_are": "means over the cells", "cells_without_a_result": 0, "barrier_standard_error_eV": 0.27, "barrier_standard_error_is": "from the 0.27 eV by which such a contact's cells usually scatter", "chemical_potentials_against_the_elements_eV": {"Si": -0.36, "C": -0.36, "Ta": -0.16, "Cr": -0.08}, "cells": [{"contact_face": "(0001)", "contact_strains_percent": [-3.5, -3.5], "area_angstrom2": 57.4, "formula": "C63Cr51Si69Ta30", "electron_barrier_eV": 1.56, "hole_barrier_eV": 1.58, "interface_energy_J_per_m2": 2.05, "rough_electron_barrier_at_the_opposite_face_eV": 1.29, "k_mesh": [4, 4, 1], "largest_force_eV_per_angstrom": 0.135, "relaxation_settled": true, "thickest_mixed_layer_angstrom": 0.0, "contact_atoms": 81, "contact_atoms_over_3.6_angstrom_from_the_semiconductors": 63, "structure_from_the_learned_potential": {"lattice_angstrom": [[6.152, 5.327, 0.0], [-7.689, 2.664, 0.0], [-1.036, -1.793, 43.449]], "species": ["Cr", "Cr", "Cr", "Cr", "Cr", "Cr", "Cr", "Cr", "Cr", "Ta", "Ta", "Ta", "Cr", "Cr", "Ta", "Ta", "Ta", "Cr", "Si", "Si", "Si", "Si", "Si", "Si", "Si", "C", "C", "C", "C", "C", "C", "C", "Si", "Si", "Si", "Si", "Si", "Si", "Si", "C", "C", "C", "C", "C", "C", "C", "Si", "Si", "Si", "Si", "Si", "Si", "Si", "C", "C", "C", "C", "C", "C", "C", "Si", "Si", "Si", "Si", "Si", "Si", "Si", "C", "C", "C", "C", "C", "C", "C", "Si", "Si", "Si", "Si", "Si", "Si", "Si", "C", "C", "C", "C", "C", "C", "C", "Si", "Si", "Si", "Si", "Si", "Si", "Si", "C", "C", "C", "C", "C", "C", "C", "Si", "Si", "Si", "Si", "Si", "Si", "Si", "C", "C", "C", "C", "C", "C", "C", "Si", "Si", "Si", "Si", "Si", "Si", "Si", "C", "C", "C", "C", "C", "C", "C", "Si", "Si", "Si", "Si", "Si", "Si", "Si", "C", "C", "C", "C", "C", "C", "C", "Si", "Si", "Si", "Si", "Si", "Si", "Ta", "Ta", "Ta", "Cr", "Cr", "Cr", "Ta", "Ta", "Ta", "Cr", "Cr", "Cr", "Cr", "Cr", "Cr", "Cr", "Cr", "Cr", "Ta", "Ta", "Ta", "Cr", "Cr", "Cr", "Ta", "Ta", "Ta", "Cr", "Cr", "Cr", "Cr", "Cr", "Cr", "Cr", "Cr", "Cr", "Ta", "Ta", "Ta", "Cr", "Cr", "Cr", "Ta", "Ta", "Ta", "Cr", "Cr", "Cr", "Cr", "Cr", "Cr", "Cr", "Cr", "Cr", "Ta", "Ta", "Ta", "Cr", "Cr", "Cr", "Ta", "Ta", "Ta"], "cartesian_positions_angstrom": [[-5.92, 3.132, -14.949], [-3.548, 3.584, -14.95], [1.81, 6.628, -14.949], [-2.814, 5.768, -14.853], [5.662, 5.339, -14.852], [3.334, 4.902, -14.852], [-1.271, 3.991, -14.822], [0.278, 2.232, -14.822], [1.025, 4.454, -14.822], [-0.57, 6.182, -13.378], [-1.97, 1.747, -13.376], [2.569, 2.752, -13.376], [-4.602, 2.673, -12.945], [4.622, 4.454, -12.537], [-2.647, 4.32, -12.48], [0.684, 0.878, -12.478], [1.989, 5.483, -12.478], [0.007, 3.559, -12.359], [-4.614, 2.666, -10.576], [-1.524, 2.623, -10.47], [-0.044, 5.339, -10.471], [1.57, 2.7, -10.468], [6.027, 5.243, -10.287], [3.214, 5.267, -10.283], [-3.089, 5.479, -10.283], [-6.19, 3.544, -9.872], [-3.067, 3.592, -9.873], [1.566, 6.191, -9.871], [0.001, 3.554, -9.833], [-1.506, 6.197, -9.635], [-1.536, 0.929, -9.634], [3.043, 3.538, -9.634], [-6.161, 3.552, -7.932], [1.545, 6.213, -7.931], [-3.075, 3.564, -7.931], [-0.0, 3.555, -7.912], [-1.535, 0.907, -7.798], [-1.526, 6.209, -7.798], [3.061, 3.55, -7.798], [0.022, 7.114, -7.27], [-3.094, 1.795, -7.269], [-4.62, 4.42, -7.27], [-1.539, 4.42, -7.253], [0.02, 1.791, -7.252], [1.517, 4.455, -7.253], [4.613, 4.443, -7.212], [0.012, 1.782, -5.354], [1.529, 4.449, -5.354], [-4.614, 4.43, -5.362], [4.614, 4.441, -5.333], [-3.085, 1.785, -5.362], [-1.539, 4.429, -5.354], [0.011, 7.11, -5.362], [-6.149, 3.551, -4.721], [3.07, 3.548, -4.726], [-3.078, 3.552, -4.721], [-1.53, 6.213, -4.726], [-1.539, 0.897, -4.726], [0.0, 3.553, -4.718], [1.539, 6.219, -4.721], [-6.152, 3.552, -2.832], [3.076, 3.552, -2.832], [-3.076, 3.552, -2.832], [-1.538, 6.215, -2.832], [-1.538, 0.888, -2.832], [0.0, 3.552, -2.832], [1.538, 6.215, -2.832], [-4.614, 2.664, -2.209], [-3.076, 5.327, -2.209], [-1.538, 2.664, -2.209], [0.0, 5.327, -2.209], [0.0, 0.0, -2.209], [1.538, 2.664, -2.209], [3.076, 5.327, -2.209], [-4.614, 2.664, -0.315], [-3.076, 5.327, -0.315], [-1.538, 2.664, -0.315], [0.0, 5.327, -0.315], [0.0, 0.0, -0.315], [1.538, 2.664, -0.315], [3.076, 5.327, -0.315], [-6.152, 3.552, 0.315], [3.076, 3.552, 0.315], [-3.076, 3.552, 0.315], [-1.538, 6.215, 0.315], [-1.538, 0.888, 0.315], [0.0, 3.552, 0.315], [1.538, 6.215, 0.315], [-6.152, 3.552, 2.203], [3.076, 3.552, 2.203], [-3.076, 3.552, 2.203], [-1.538, 6.215, 2.203], [-1.538, 0.888, 2.203], [0.0, 3.552, 2.203], [1.538, 6.215, 2.203], [0.0, 1.776, 2.826], [1.538, 4.44, 2.826], [-4.614, 4.44, 2.826], [4.614, 4.44, 2.826], [-3.076, 1.776, 2.826], [-1.538, 4.44, 2.826], [0.0, 7.103, 2.826], [-0.003, 1.777, 4.719], [1.538, 4.438, 4.724], [-4.611, 4.441, 4.719], [4.614, 4.439, 4.724], [-3.076, 1.775, 4.724], [-1.538, 4.439, 4.721], [0.001, 7.099, 4.719], [-6.152, 3.551, 5.333], [3.077, 3.551, 5.358], [-3.074, 3.553, 5.357], [-1.536, 6.211, 5.358], [-1.539, 0.888, 5.358], [-0.004, 3.551, 5.358], [1.537, 6.213, 5.358], [-6.152, 3.549, 7.21], [-3.077, 3.558, 7.248], [-0.008, 3.544, 7.248], [-1.531, 6.208, 7.248], [3.073, 3.551, 7.248], [1.541, 6.213, 7.248], [-1.539, 0.881, 7.248], [1.53, 2.651, 7.845], [-4.62, 2.673, 7.845], [-7.678, 2.659, 7.846], [3.075, 5.324, 7.881], [-3.074, 5.337, 7.892], [-1.552, 2.656, 7.892], [0.01, 5.315, 7.891], [1.511, 2.603, 9.729], [-4.65, 2.712, 9.729], [-7.627, 2.665, 9.73], [3.076, 5.324, 9.782], [-3.078, 5.355, 9.794], [-1.562, 2.641, 9.795], [0.03, 5.312, 9.793], [3.007, 3.544, 10.366], [1.57, 6.273, 10.367], [-1.502, 0.826, 10.368], [-3.1, 3.578, 10.378], [-0.013, 3.512, 10.379], [-1.499, 6.217, 10.38], [-6.152, 3.548, 10.44], [2.564, 3.333, 12.194], [1.61, 6.767, 12.195], [-1.093, 0.55, 12.196], [-1.197, 6.446, 12.234], [-3.451, 3.725, 12.235], [0.038, 3.145, 12.236], [-6.152, 3.55, 13.017], [3.076, 5.322, 13.878], [-1.54, 4.434, 13.925], [0.431, 6.167, 14.037], [-4.028, 5.272, 14.038], [-1.015, 1.863, 14.041], [-2.019, 7.194, 14.656], [1.094, 3.471, 14.66], [-3.689, 2.635, 14.661], [0.302, 1.327, 16.151], [-5.144, 4.392, 16.154], [-5.92, 2.246, 16.154], [1.796, 5.74, 16.229], [-2.069, 0.89, 16.23], [3.352, 3.999, 16.23], [-2.807, 4.88, 16.248], [-0.516, 5.305, 16.248], [-1.292, 3.107, 16.25], [-2.04, 7.114, 17.739], [1.038, 3.524, 17.74], [-3.61, 2.652, 17.741], [-1.034, 1.77, 18.252], [0.515, 6.194, 18.251], [-4.091, 5.324, 18.251], [3.077, 5.317, 18.799], [-1.537, 4.43, 18.798], [-6.15, 3.543, 18.763], [-0.761, 0.412, 20.322], [0.777, 4.836, 20.329], [-3.841, 3.96, 20.321], [-3.047, 6.23, 20.331], [0.021, 2.668, 20.322], [-4.597, 1.782, 20.321], [-0.791, 6.662, 20.321], [2.286, 3.104, 20.323], [-2.34, 2.223, 20.333], [3.077, 5.318, 21.877], [-1.537, 4.43, 21.877], [-6.151, 3.542, 21.867], [-1.024, 1.766, 22.392], [0.513, 6.206, 22.384], [-4.1, 5.317, 22.389], [-2.049, 7.096, 22.904], [1.025, 3.54, 22.904], [-3.59, 2.654, 22.904], [1.825, 5.751, 24.447], [-2.795, 4.865, 24.451], [0.279, 1.316, 24.454], [-2.07, 0.862, 24.456], [-0.539, 5.296, 24.448], [-5.149, 4.413, 24.451], [3.328, 4.012, 24.453], [-1.288, 3.121, 24.456], [-5.902, 2.242, 24.448], [-2.049, 7.097, 25.986], [1.022, 3.542, 25.986], [-3.588, 2.653, 25.986], [-1.026, 1.766, 26.56], [0.512, 6.205, 26.491], [-4.101, 5.318, 26.535], [3.097, 5.31, 27.031], [-1.556, 4.416, 27.03], [-6.155, 3.565, 27.03]]}, "structure_relaxed_in_r2scan": {"lattice_angstrom": [[6.152, 5.327, 0.0], [-7.689, 2.664, 0.0], [-1.037, -1.771, 43.52]], "species": ["Cr", "Cr", "Cr", "Cr", "Cr", "Cr", "Cr", "Cr", "Cr", "Ta", "Ta", "Ta", "Cr", "Cr", "Ta", "Ta", "Ta", "Cr", "Si", "Si", "Si", "Si", "Si", "Si", "Si", "C", "C", "C", "C", "C", "C", "C", "Si", "Si", "Si", "Si", "Si", "Si", "Si", "C", "C", "C", "C", "C", "C", "C", "Si", "Si", "Si", "Si", "Si", "Si", "Si", "C", "C", "C", "C", "C", "C", "C", "Si", "Si", "Si", "Si", "Si", "Si", "Si", "C", "C", "C", "C", "C", "C", "C", "Si", "Si", "Si", "Si", "Si", "Si", "Si", "C", "C", "C", "C", "C", "C", "C", "Si", "Si", "Si", "Si", "Si", "Si", "Si", "C", "C", "C", "C", "C", "C", "C", "Si", "Si", "Si", "Si", "Si", "Si", "Si", "C", "C", "C", "C", "C", "C", "C", "Si", "Si", "Si", "Si", "Si", "Si", "Si", "C", "C", "C", "C", "C", "C", "C", "Si", "Si", "Si", "Si", "Si", "Si", "Si", "C", "C", "C", "C", "C", "C", "C", "Si", "Si", "Si", "Si", "Si", "Si", "Ta", "Ta", "Ta", "Cr", "Cr", "Cr", "Ta", "Ta", "Ta", "Cr", "Cr", "Cr", "Cr", "Cr", "Cr", "Cr", "Cr", "Cr", "Ta", "Ta", "Ta", "Cr", "Cr", "Cr", "Ta", "Ta", "Ta", "Cr", "Cr", "Cr", "Cr", "Cr", "Cr", "Cr", "Cr", "Cr", "Ta", "Ta", "Ta", "Cr", "Cr", "Cr", "Ta", "Ta", "Ta", "Cr", "Cr", "Cr", "Cr", "Cr", "Cr", "Cr", "Cr", "Cr", "Ta", "Ta", "Ta", "Cr", "Cr", "Cr", "Ta", "Ta", "Ta"], "cartesian_positions_angstrom": [[-5.916, 3.118, -14.948], [-3.56, 3.569, -14.944], [1.806, 6.634, -14.947], [-2.823, 5.762, -14.865], [5.662, 5.321, -14.855], [3.333, 4.89, -14.863], [-1.288, 3.976, -14.85], [0.283, 2.21, -14.851], [1.031, 4.448, -14.851], [-0.574, 6.15, -13.411], [-1.953, 1.738, -13.408], [2.557, 2.751, -13.415], [-4.599, 2.643, -12.932], [4.632, 4.445, -12.535], [-2.643, 4.32, -12.505], [0.669, 0.871, -12.498], [2.003, 5.445, -12.516], [-0.003, 3.553, -12.339], [-4.612, 2.663, -10.577], [-1.522, 2.624, -10.466], [-0.043, 5.339, -10.466], [1.569, 2.702, -10.466], [6.016, 5.234, -10.312], [3.222, 5.264, -10.311], [-3.091, 5.494, -10.315], [-6.186, 3.542, -9.875], [-3.069, 3.59, -9.873], [1.564, 6.194, -9.866], [0.001, 3.554, -9.832], [-1.507, 6.198, -9.632], [-1.538, 0.927, -9.633], [3.044, 3.538, -9.633], [-6.164, 3.55, -7.932], [1.546, 6.208, -7.928], [-3.073, 3.566, -7.93], [0.0, 3.553, -7.901], [-1.54, 0.91, -7.801], [-1.52, 6.208, -7.8], [3.059, 3.543, -7.801], [0.023, 7.112, -7.262], [-3.093, 1.795, -7.261], [-4.62, 4.418, -7.263], [-1.537, 4.42, -7.248], [0.018, 1.789, -7.248], [1.519, 4.45, -7.247], [4.614, 4.441, -7.212], [0.012, 1.783, -5.352], [1.527, 4.448, -5.352], [-4.616, 4.428, -5.36], [4.614, 4.441, -5.334], [-3.086, 1.786, -5.359], [-1.539, 4.428, -5.352], [0.012, 7.11, -5.359], [-6.151, 3.55, -4.719], [3.069, 3.548, -4.726], [-3.078, 3.553, -4.719], [-1.531, 6.213, -4.726], [-1.538, 0.897, -4.726], [-0.0, 3.552, -4.716], [1.539, 6.218, -4.719], [-6.152, 3.552, -2.832], [3.076, 3.552, -2.832], [-3.076, 3.552, -2.832], [-1.538, 6.215, -2.832], [-1.538, 0.888, -2.832], [0.0, 3.552, -2.832], [1.538, 6.215, -2.832], [-4.614, 2.664, -2.209], [-3.076, 5.327, -2.209], [-1.538, 2.664, -2.209], [0.0, 5.327, -2.209], [0.0, 0.0, -2.209], [1.538, 2.664, -2.209], [3.076, 5.327, -2.209], [-4.614, 2.664, -0.315], [-3.076, 5.327, -0.315], [-1.538, 2.664, -0.315], [0.0, 5.327, -0.315], [0.0, 0.0, -0.315], [1.538, 2.664, -0.315], [3.076, 5.327, -0.315], [-6.152, 3.552, 0.315], [3.076, 3.552, 0.315], [-3.076, 3.552, 0.315], [-1.538, 6.215, 0.315], [-1.538, 0.888, 0.315], [0.0, 3.552, 0.315], [1.538, 6.215, 0.315], [-6.152, 3.552, 2.203], [3.076, 3.552, 2.203], [-3.076, 3.552, 2.203], [-1.538, 6.215, 2.203], [-1.538, 0.888, 2.203], [0.0, 3.552, 2.203], [1.538, 6.215, 2.203], [0.0, 1.776, 2.826], [1.538, 4.44, 2.826], [-4.614, 4.44, 2.826], [4.614, 4.44, 2.826], [-3.076, 1.776, 2.826], [-1.538, 4.44, 2.826], [0.0, 7.103, 2.826], [-0.002, 1.776, 4.718], [1.538, 4.437, 4.723], [-4.611, 4.441, 4.718], [4.616, 4.44, 4.723], [-3.077, 1.777, 4.723], [-1.537, 4.439, 4.719], [0.001, 7.1, 4.718], [-6.151, 3.551, 5.331], [3.079, 3.552, 5.352], [-3.073, 3.555, 5.353], [-1.535, 6.211, 5.352], [-1.539, 0.89, 5.353], [-0.004, 3.551, 5.353], [1.538, 6.212, 5.352], [-6.15, 3.551, 7.209], [-3.075, 3.558, 7.245], [-0.004, 3.546, 7.244], [-1.53, 6.212, 7.244], [3.076, 3.553, 7.244], [1.542, 6.214, 7.243], [-1.538, 0.885, 7.244], [1.533, 2.654, 7.835], [-4.617, 2.673, 7.836], [-7.677, 2.661, 7.835], [3.077, 5.326, 7.87], [-3.071, 5.337, 7.883], [-1.547, 2.66, 7.884], [0.009, 5.318, 7.881], [1.521, 2.612, 9.722], [-4.646, 2.705, 9.722], [-7.632, 2.67, 9.721], [3.078, 5.325, 9.773], [-3.075, 5.346, 9.791], [-1.552, 2.65, 9.792], [0.021, 5.317, 9.787], [3.022, 3.542, 10.359], [1.562, 6.267, 10.359], [-1.5, 0.84, 10.358], [-3.098, 3.568, 10.388], [-0.001, 3.522, 10.386], [-1.505, 6.225, 10.385], [-6.15, 3.551, 10.416], [2.61, 3.369, 12.189], [1.606, 6.704, 12.188], [-1.157, 0.557, 12.187], [-1.212, 6.478, 12.239], [-3.453, 3.695, 12.243], [0.075, 3.157, 12.242], [-6.154, 3.555, 12.893], [3.072, 5.32, 13.923], [-1.545, 4.431, 13.946], [0.432, 6.167, 14.069], [-4.035, 5.259, 14.072], [-1.019, 1.863, 14.054], [-2.001, 7.204, 14.705], [1.097, 3.448, 14.721], [-3.721, 2.637, 14.709], [0.271, 1.329, 16.206], [-5.129, 4.4, 16.213], [-5.92, 2.23, 16.207], [1.792, 5.736, 16.254], [-2.073, 0.886, 16.251], [3.353, 3.991, 16.255], [-2.801, 4.87, 16.25], [-0.523, 5.298, 16.251], [-1.294, 3.099, 16.25], [-2.039, 7.109, 17.794], [1.034, 3.516, 17.806], [-3.616, 2.648, 17.793], [-1.046, 1.765, 18.301], [0.515, 6.187, 18.293], [-4.092, 5.328, 18.298], [3.073, 5.319, 18.822], [-1.543, 4.431, 18.802], [-6.157, 3.542, 18.802], [-0.77, 0.418, 20.361], [0.768, 4.847, 20.36], [-3.843, 3.971, 20.355], [-3.059, 6.225, 20.361], [0.01, 2.67, 20.364], [-4.604, 1.782, 20.362], [-0.789, 6.658, 20.359], [2.283, 3.106, 20.366], [-2.336, 2.222, 20.359], [3.074, 5.326, 21.947], [-1.543, 4.435, 21.932], [-6.157, 3.549, 21.937], [-1.023, 1.77, 22.427], [0.508, 6.213, 22.425], [-4.109, 5.319, 22.428], [-2.054, 7.092, 22.923], [1.021, 3.548, 22.923], [-3.589, 2.658, 22.921], [1.815, 5.761, 24.491], [-2.805, 4.871, 24.495], [0.272, 1.321, 24.496], [-2.066, 0.871, 24.5], [-0.536, 5.305, 24.487], [-5.146, 4.427, 24.493], [3.328, 4.012, 24.501], [-1.291, 3.12, 24.499], [-5.905, 2.243, 24.491], [-2.054, 7.095, 26.042], [1.023, 3.55, 26.042], [-3.596, 2.659, 26.043], [-1.032, 1.782, 26.597], [0.512, 6.209, 26.537], [-4.106, 5.327, 26.588], [3.095, 5.328, 27.049], [-1.56, 4.429, 27.044], [-6.166, 3.571, 27.039]]}}], "notes_on_the_results": {"notes": ["the search could add or remove atoms at the chemical potentials given, as if from a reservoir, and the interface energy includes what that gained; had the two crystals been their only source, with pure elements left over, the same cells would give 2.45 J/m², or less if those elements reacted in turn"]}, "run_times": ["structure search with the learned potential PET-MAD, 2 runs (213 to 236 atoms): 1,246 to 2,129 s each on 16 vCPUs (AMD EPYC).", "r²SCAN relaxation in our DFT code (213 atoms): 562 s on 16 vCPUs (Intel Xeon).", "r²SCAN single point in our DFT code (213 atoms): 2,219 s on 16 vCPUs (AMD EPYC)."]}